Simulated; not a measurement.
{"formula": "Sr2LaF8", "space_group": "Immm", "property": "effective masses", "method": {"name": "r²SCAN without spin–orbit coupling or phonons, as the bare bands' conductivity masses, averaged over each edge's carriers at 300 K", "program": "The DFT code and BoltzTraP2 26.3.1", "known_error": "We have no test on magnets or on bands as narrow as its electrons' and holes', whose masses depend strongly on the functional, and whose real carriers often hop as small polarons."}, "notes": ["A carrier's mass is the harmonic mean over directions.", "The distance to the next band is the least at one k-point, among the states within 0.1 eV of the edge.", "A density-of-states mass is that of one band with both spins which would hold as many carriers.", "The moments are held in their order, which a real crystal may have lost at 300 K. Another order, even of nearly the same energy, can halve or double a heavy mass.", "Values are capped at 50 mₑ. A heavier mass is only rough, and the interpolation's noise can make it far too light.", "Coordinates of k are in the reciprocal axes of the conventional cell.", "The remaining notes are on the crystal's structure and ground state.", "Where the moments lie on non-metals, the gap in r²SCAN can be far narrower than a hybrid functional's.", "r²SCAN can choose the wrong magnetic order, or give one to a crystal that really has none."], "caution": "Some of these results are doubtful; see the notes after them.", "values": {"electron_mass_mₑ": 5.9, "electron_masses_by_direction_mₑ": {"along b": 2.0, "along a": "over 50", "along c": "over 50"}, "electron_density_of_states_mass_mₑ": 9.0, "effective_density_of_conduction_states_at_300_K_per_cm3": 6.8e+20, "conduction_bottom_at": "zone-boundary point k = (0, 0.5, 0.5)", "distance_to_the_next_conduction_band_of_its_spin_eV": "over 5", "distance_to_the_conduction_bottom_of_the_other_spin_eV": "over 5", "hole_mass_mₑ": 8.0, "hole_masses_by_direction_mₑ": {"along a": 5.0, "along b": 6.2, "along c": "over 50"}, "hole_density_of_states_mass_mₑ": 6.4, "effective_density_of_valence_states_at_300_K_per_cm3": 4.1e+20, "valence_top_at": "near k = (0.47, 0, 0.17)", "distance_to_the_next_valence_band_of_its_spin_eV": 0.0, "distance_to_the_valence_top_of_the_other_spin_eV": 0.11}, "structure": {"cell": {"a": 4.076, "b": 6.133, "c": 12.227}, "sites": [["Sr", "4i", 0, 0, 0.3119], ["La", "2a", 0, 0, 0], ["F", "4h", 0, 0.164, 0.5], ["F", "4j", 0.5, 0, 0.1148], ["F", "8l", 0, 0.2655, 0.1575]], "relaxed_in": "r²SCAN", "starting_structure": "a calculated one from the Alexandria database"}, "ground_state": {"method": "r²SCAN", "program": "dft", "energy_above_hull_meV_per_atom": 57, "magnetic_order": "ferromagnetic", "kind_of_order_is_decided_in_this_method": false}, "notes_on_the_results": {"notes": ["Electrons, whose edge lies at the zone-boundary point k = (0, 0.5, 0.5): 2.05 mₑ along b, 76 along a and 190 along c, with a harmonic mean of 5.93. Their density-of-states mass, that of one band with both spins which would hold as many carriers as all their valleys do, is 8.98 mₑ. At the edge's own wavevector, the next band of its spin lies 5.63 eV higher. Among the states within 0.1 eV of the edge, that vertical distance falls to about 5.51 eV. The other spin's edge lies about 5.61 eV higher.", "Holes, whose edge lies at a point near k = (0.47, 0, 0.17): 4.97 mₑ along a, 6.19 along b and 78 along c, with a harmonic mean of 7.98. Their density-of-states mass, that of one band with both spins which would hold as many carriers as all their valleys do, is 6.42 mₑ. At the edge's own wavevector, the next band of its spin lies 0.44 eV lower. Among the states within 0.1 eV of the edge, that vertical distance falls to zero. The other spin's edge lies about 0.11 eV lower.", "HSE06 puts the valence top at zone-boundary point k = (0.5, 0.5, 0), so the holes' masses may differ from these.", "The gap of these bands, 1.06 eV, is well under HSE06's, 2.47, so their edges may be other states than the real ones, or have other shapes.", "The remaining notes are on the crystal's structure and ground state.", "The magnetic order is undecided, since the lowest states are too close to rank with confidence."]}, "run_times": {"this_property": ["r²SCAN single point with band energies, 5 runs (11 atoms, 240 k-points, spin-polarised): from 12 s (bands at 290 k-points) to 23 s (bands at 320 k-points) on 16 vCPUs (AMD EPYC), summing to 91 s.", "r²SCAN single point with band energies (11 atoms, 240 k-points, bands at 2 k-points, spin-polarised): 16 s on 4 vCPUs (AMD EPYC).", "BoltzTraP2, band interpolation and Boltzmann transport (11 atoms, 9 bands, 578 irreducible k-points): 10 s on 4 vCPUs (AMD EPYC).", "Together these used 26 vCPU-minutes."]}}